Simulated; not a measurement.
{"series": "on β-Si₃N₄(10-10) with 4.5 NH₂ and 4.5 NH per nm²: HY replaces a surface NH₂ with Y, releasing NH₃", "what_changes": "the molecule HY", "about": "These values are gathered from the members' own records, and the series may have further members that aren't given here. A pair of members is compared in the methods that have both. The methods disagree on it if two put it in opposite orders, each by more than any stated margin, and it's otherwise too close to tell if one is within that margin. Signs are counted likewise. A percentage is null where the mean size is within the margin. Agreement between methods doesn't show that they're right.", "quantities": [{"quantity": "the barrier from the lowest earlier minimum on the surface to the saddle, in eV", "methods_and_checks": ["Plane-wave PAW DFT on slabs in VASP 6.6.1, with no zero-point terms. A learned potential proposed the structures, r²SCAN+rVV10 converged them, and any other method is a single point on those. This sort of step hasn't been checked against measurements. Where 17 of our saddles' energies from the gas were set against experiments, mostly for small molecules on silicon and metals, r²SCAN+rVV10 was off by 0.38 eV on average (70% of their mean size), and too low in 16. On the same structures the error was 0.30 eV (55%) in rev-vdW-DF2, 0.28 eV (51%) in RPBE. These checks, and any counts of repeated searches, are from calculations in our DFT code, another code. On our DFT code's structures for 81 cases, VASP's barriers and energies differed from that code's by a mean 0.016 eV in r²SCAN+rVV10 (1.4% of their mean size), by 0.009 eV or less in HSE06-D3(BJ) and RPBE (under 1%), and by 0.031 eV in rev-vdW-DF2 (3%). In the 38 quickest of 64 cases that were repeated whole, r²SCAN+rVV10's values differed by a median 0.013 eV (1%). But three of those searches ended with another path or site, and had values up to fourfold, or 1.5 eV, apart. RPBE has no dispersion term, so can put a state that dispersion binds, as it does a large adsorbed molecule, far too high. The methods' agreement is therefore also counted without it. A value “on a cluster” is a hybrid's on the slab, corrected to the named method on a cluster that is cut from it, and so isn't independent of that hybrid's."], "members": [{"member": "H₂O", "r²SCAN+rVV10": 1.22, "CCSD(T) on a cluster": 1.39, "HSE06-D3(BJ)": 1.32, "rev-vdW-DF2": 1.14, "RPBE": 1.38, "ωB97M-V on a cluster": 1.31}, {"member": "H₂O₂", "r²SCAN+rVV10": 1.12, "CCSD(T) on a cluster": 1.25, "HSE06-D3(BJ)": 1.27, "rev-vdW-DF2": 1.04, "RPBE": 1.12, "ωB97M-V on a cluster": 1.2}, {"member": "N₂H₄", "r²SCAN+rVV10": 1.55, "CCSD(T) on a cluster": 1.76, "HSE06-D3(BJ)": 1.65, "rev-vdW-DF2": 1.43, "RPBE": 1.76, "ωB97M-V on a cluster": 1.75}, {"member": "aniline", "r²SCAN+rVV10": 1.73, "HSE06-D3(BJ)": 1.8, "rev-vdW-DF2": 1.6, "RPBE": 1.99, "ωB97M-V on a cluster": 1.78}], "agreement": {"margin": 0.03, "all methods but CCSD(T) on a cluster and RPBE and ωB97M-V on a cluster": {"on_each_member's_sign": {"agree": 4, "disagree": 0}, "on_each_pair's_order": {"agree": 6, "disagree": 0}}, "all methods": {"on_each_member's_sign": {"agree": 4, "disagree": 0}, "on_each_pair's_order": {"agree": 5, "disagree": 0, "too_close_to_tell": 1}}, "HSE06-D3(BJ) against r²SCAN+rVV10": {"on_each_member's_sign": {"agree": 4, "disagree": 0}, "on_each_pair's_order": {"agree": 6, "disagree": 0}, "mean_difference": 0.105, "mean_absolute_difference_as_percent_of_the_mean_size": 7.5, "mean_absolute_difference_in_changes_between_members_as_percent_of_their_mean_size": 11.1}, "rev-vdW-DF2 against r²SCAN+rVV10": {"on_each_member's_sign": {"agree": 4, "disagree": 0}, "on_each_pair's_order": {"agree": 6, "disagree": 0}, "mean_difference": -0.103, "mean_absolute_difference_as_percent_of_the_mean_size": 7.3, "mean_absolute_difference_in_changes_between_members_as_percent_of_their_mean_size": 8.8}, "RPBE against r²SCAN+rVV10": {"on_each_member's_sign": {"agree": 4, "disagree": 0}, "on_each_pair's_order": {"agree": 6, "disagree": 0}, "mean_difference": 0.157, "mean_absolute_difference_as_percent_of_the_mean_size": 11.2, "mean_absolute_difference_in_changes_between_members_as_percent_of_their_mean_size": 38.4}, "ωB97M-V on a cluster against r²SCAN+rVV10": {"on_each_member's_sign": {"agree": 4, "disagree": 0}, "on_each_pair's_order": {"agree": 5, "disagree": 0, "too_close_to_tell": 1}, "mean_difference": 0.105, "mean_absolute_difference_as_percent_of_the_mean_size": 7.5, "mean_absolute_difference_in_changes_between_members_as_percent_of_their_mean_size": 21.3}, "CCSD(T) on a cluster against r²SCAN+rVV10": {"on_each_member's_sign": {"agree": 3, "disagree": 0}, "on_each_pair's_order": {"agree": 3, "disagree": 0}, "mean_difference": 0.17, "mean_absolute_difference_as_percent_of_the_mean_size": 13.1, "mean_absolute_difference_in_changes_between_members_as_percent_of_their_mean_size": 18.6}}}, {"quantity": "the largest rise on the whole way from the reactants to the products, any desorption included, in eV", "methods_and_checks": ["Plane-wave PAW DFT on slabs in VASP 6.6.1, with no zero-point terms. A learned potential proposed the structures, r²SCAN+rVV10 converged them, and any other method is a single point on those. This sort of step hasn't been checked against measurements. Where 17 of our saddles' energies from the gas were set against experiments, mostly for small molecules on silicon and metals, r²SCAN+rVV10 was off by 0.38 eV on average (70% of their mean size), and too low in 16. On the same structures the error was 0.30 eV (55%) in rev-vdW-DF2, 0.28 eV (51%) in RPBE. These checks, and any counts of repeated searches, are from calculations in our DFT code, another code. On our DFT code's structures for 81 cases, VASP's barriers and energies differed from that code's by a mean 0.016 eV in r²SCAN+rVV10 (1.4% of their mean size), by 0.009 eV or less in HSE06-D3(BJ) and RPBE (under 1%), and by 0.031 eV in rev-vdW-DF2 (3%). In the 38 quickest of 64 cases that were repeated whole, r²SCAN+rVV10's values differed by a median 0.013 eV (1%). But three of those searches ended with another path or site, and had values up to fourfold, or 1.5 eV, apart. RPBE has no dispersion term, so can put a state that dispersion binds, as it does a large adsorbed molecule, far too high. The methods' agreement is therefore also counted without it. A value “on a cluster” is a hybrid's on the slab, corrected to the named method on a cluster that is cut from it, and so isn't independent of that hybrid's."], "members": [{"member": "H₂O", "r²SCAN+rVV10": 1.22, "CCSD(T) on a cluster": 1.39, "HSE06-D3(BJ)": 1.32, "rev-vdW-DF2": 1.14, "RPBE": 1.38, "ωB97M-V on a cluster": 1.31}, {"member": "H₂O₂", "r²SCAN+rVV10": 1.12, "CCSD(T) on a cluster": 1.25, "HSE06-D3(BJ)": 1.27, "rev-vdW-DF2": 1.04, "RPBE": 1.12, "ωB97M-V on a cluster": 1.2}, {"member": "N₂H₄", "r²SCAN+rVV10": 1.55, "CCSD(T) on a cluster": 1.76, "HSE06-D3(BJ)": 1.65, "rev-vdW-DF2": 1.43, "RPBE": 1.76, "ωB97M-V on a cluster": 1.75}, {"member": "aniline", "r²SCAN+rVV10": 1.73, "HSE06-D3(BJ)": 1.8, "rev-vdW-DF2": 1.6, "RPBE": 2.12, "ωB97M-V on a cluster": 1.78}], "agreement": {"margin": 0.03, "all methods but CCSD(T) on a cluster and RPBE and ωB97M-V on a cluster": {"on_each_member's_sign": {"agree": 4, "disagree": 0}, "on_each_pair's_order": {"agree": 6, "disagree": 0}}, "all methods": {"on_each_member's_sign": {"agree": 4, "disagree": 0}, "on_each_pair's_order": {"agree": 5, "disagree": 0, "too_close_to_tell": 1}}, "HSE06-D3(BJ) against r²SCAN+rVV10": {"on_each_member's_sign": {"agree": 4, "disagree": 0}, "on_each_pair's_order": {"agree": 6, "disagree": 0}, "mean_difference": 0.105, "mean_absolute_difference_as_percent_of_the_mean_size": 7.5, "mean_absolute_difference_in_changes_between_members_as_percent_of_their_mean_size": 11.1}, "rev-vdW-DF2 against r²SCAN+rVV10": {"on_each_member's_sign": {"agree": 4, "disagree": 0}, "on_each_pair's_order": {"agree": 6, "disagree": 0}, "mean_difference": -0.103, "mean_absolute_difference_as_percent_of_the_mean_size": 7.3, "mean_absolute_difference_in_changes_between_members_as_percent_of_their_mean_size": 8.8}, "RPBE against r²SCAN+rVV10": {"on_each_member's_sign": {"agree": 4, "disagree": 0}, "on_each_pair's_order": {"agree": 6, "disagree": 0}, "mean_difference": 0.19, "mean_absolute_difference_as_percent_of_the_mean_size": 13.5, "mean_absolute_difference_in_changes_between_members_as_percent_of_their_mean_size": 56.5}, "ωB97M-V on a cluster against r²SCAN+rVV10": {"on_each_member's_sign": {"agree": 4, "disagree": 0}, "on_each_pair's_order": {"agree": 5, "disagree": 0, "too_close_to_tell": 1}, "mean_difference": 0.105, "mean_absolute_difference_as_percent_of_the_mean_size": 7.5, "mean_absolute_difference_in_changes_between_members_as_percent_of_their_mean_size": 21.3}, "CCSD(T) on a cluster against r²SCAN+rVV10": {"on_each_member's_sign": {"agree": 3, "disagree": 0}, "on_each_pair's_order": {"agree": 3, "disagree": 0}, "mean_difference": 0.17, "mean_absolute_difference_as_percent_of_the_mean_size": 13.1, "mean_absolute_difference_in_changes_between_members_as_percent_of_their_mean_size": 18.6}}}, {"quantity": "the saddle's energy from the gas, in eV", "methods_and_checks": ["Plane-wave PAW DFT on slabs in VASP 6.6.1, with no zero-point terms. A learned potential proposed the structures, r²SCAN+rVV10 converged them, and any other method is a single point on those. This sort of step hasn't been checked against measurements. Where 17 of our saddles' energies from the gas were set against experiments, mostly for small molecules on silicon and metals, r²SCAN+rVV10 was off by 0.38 eV on average (70% of their mean size), and too low in 16. On the same structures the error was 0.30 eV (55%) in rev-vdW-DF2, 0.28 eV (51%) in RPBE. These checks, and any counts of repeated searches, are from calculations in our DFT code, another code. On our DFT code's structures for 81 cases, VASP's barriers and energies differed from that code's by a mean 0.016 eV in r²SCAN+rVV10 (1.4% of their mean size), by 0.009 eV or less in HSE06-D3(BJ) and RPBE (under 1%), and by 0.031 eV in rev-vdW-DF2 (3%). In the 38 quickest of 64 cases that were repeated whole, r²SCAN+rVV10's values differed by a median 0.013 eV (1%). But three of those searches ended with another path or site, and had values up to fourfold, or 1.5 eV, apart. RPBE has no dispersion term, so can put a state that dispersion binds, as it does a large adsorbed molecule, far too high. The methods' agreement is therefore also counted without it. A value “on a cluster” is a hybrid's on the slab, corrected to the named method on a cluster that is cut from it, and so isn't independent of that hybrid's."], "members": [{"member": "H₂O", "r²SCAN+rVV10": 0.61, "CCSD(T) on a cluster": 0.81, "HSE06-D3(BJ)": 0.72, "rev-vdW-DF2": 0.55, "RPBE": 1.16, "ωB97M-V on a cluster": 0.72}, {"member": "H₂O₂", "r²SCAN+rVV10": 0.24, "CCSD(T) on a cluster": 0.47, "HSE06-D3(BJ)": 0.44, "rev-vdW-DF2": 0.2, "RPBE": 0.83, "ωB97M-V on a cluster": 0.41}, {"member": "N₂H₄", "r²SCAN+rVV10": 0.88, "CCSD(T) on a cluster": 1.1, "HSE06-D3(BJ)": 0.98, "rev-vdW-DF2": 0.8, "RPBE": 1.7, "ωB97M-V on a cluster": 1.09}, {"member": "aniline", "r²SCAN+rVV10": 0.86, "HSE06-D3(BJ)": 0.83, "rev-vdW-DF2": 0.78, "RPBE": 2.12, "ωB97M-V on a cluster": 0.85}], "agreement": {"margin": 0.03, "all methods but CCSD(T) on a cluster and RPBE and ωB97M-V on a cluster": {"on_each_member's_sign": {"agree": 4, "disagree": 0}, "on_each_pair's_order": {"agree": 5, "disagree": 0, "too_close_to_tell": 1}}, "all methods": {"on_each_member's_sign": {"agree": 4, "disagree": 0}, "on_each_pair's_order": {"agree": 5, "disagree": 1}}, "HSE06-D3(BJ) against r²SCAN+rVV10": {"on_each_member's_sign": {"agree": 4, "disagree": 0}, "on_each_pair's_order": {"agree": 5, "disagree": 0, "too_close_to_tell": 1}, "mean_difference": 0.095, "mean_absolute_difference_as_percent_of_the_mean_size": 17.0, "mean_absolute_difference_in_changes_between_members_as_percent_of_their_mean_size": 32.3}, "rev-vdW-DF2 against r²SCAN+rVV10": {"on_each_member's_sign": {"agree": 4, "disagree": 0}, "on_each_pair's_order": {"agree": 5, "disagree": 0, "too_close_to_tell": 1}, "mean_difference": -0.065, "mean_absolute_difference_as_percent_of_the_mean_size": 10.0, "mean_absolute_difference_in_changes_between_members_as_percent_of_their_mean_size": 6.5}, "RPBE against r²SCAN+rVV10": {"on_each_member's_sign": {"agree": 4, "disagree": 0}, "on_each_pair's_order": {"agree": 5, "disagree": 0, "too_close_to_tell": 1}, "mean_difference": 0.805, "mean_absolute_difference_as_percent_of_the_mean_size": 124.3, "mean_absolute_difference_in_changes_between_members_as_percent_of_their_mean_size": 108.8}, "ωB97M-V on a cluster against r²SCAN+rVV10": {"on_each_member's_sign": {"agree": 4, "disagree": 0}, "on_each_pair's_order": {"agree": 5, "disagree": 0, "too_close_to_tell": 1}, "mean_difference": 0.12, "mean_absolute_difference_as_percent_of_the_mean_size": 19.3, "mean_absolute_difference_in_changes_between_members_as_percent_of_their_mean_size": 33.2}, "CCSD(T) on a cluster against r²SCAN+rVV10": {"on_each_member's_sign": {"agree": 3, "disagree": 0}, "on_each_pair's_order": {"agree": 3, "disagree": 0}, "mean_difference": 0.217, "mean_absolute_difference_as_percent_of_the_mean_size": 37.6, "mean_absolute_difference_in_changes_between_members_as_percent_of_their_mean_size": 4.7}}}, {"quantity": "the adsorption energy, in eV", "methods_and_checks": ["Plane-wave PAW DFT on slabs in VASP 6.6.1, with no zero-point terms. A learned potential proposed the structures, r²SCAN+rVV10 converged them, and any other method is a single point on those. This sort of step hasn't been checked against measurements. Where 17 of our saddles' energies from the gas were set against experiments, mostly for small molecules on silicon and metals, r²SCAN+rVV10 was off by 0.38 eV on average (70% of their mean size), and too low in 16. On the same structures the error was 0.30 eV (55%) in rev-vdW-DF2, 0.28 eV (51%) in RPBE. These checks, and any counts of repeated searches, are from calculations in our DFT code, another code. On our DFT code's structures for 81 cases, VASP's barriers and energies differed from that code's by a mean 0.016 eV in r²SCAN+rVV10 (1.4% of their mean size), by 0.009 eV or less in HSE06-D3(BJ) and RPBE (under 1%), and by 0.031 eV in rev-vdW-DF2 (3%). In the 38 quickest of 64 cases that were repeated whole, r²SCAN+rVV10's values differed by a median 0.013 eV (1%). But three of those searches ended with another path or site, and had values up to fourfold, or 1.5 eV, apart. RPBE has no dispersion term, so can put a state that dispersion binds, as it does a large adsorbed molecule, far too high. The methods' agreement is therefore also counted without it. A value “on a cluster” is a hybrid's on the slab, corrected to the named method on a cluster that is cut from it, and so isn't independent of that hybrid's."], "members": [{"member": "H₂O", "r²SCAN+rVV10": -0.61, "CCSD(T) on a cluster": -0.58, "HSE06-D3(BJ)": -0.6, "rev-vdW-DF2": -0.59, "RPBE": -0.22, "ωB97M-V on a cluster": -0.59}, {"member": "H₂O₂", "r²SCAN+rVV10": -0.89, "CCSD(T) on a cluster": -0.78, "HSE06-D3(BJ)": -0.83, "rev-vdW-DF2": -0.84, "RPBE": -0.28, "ωB97M-V on a cluster": -0.79}, {"member": "N₂H₄", "r²SCAN+rVV10": -0.67, "CCSD(T) on a cluster": -0.66, "HSE06-D3(BJ)": -0.67, "rev-vdW-DF2": -0.64, "RPBE": -0.06, "ωB97M-V on a cluster": -0.66}, {"member": "aniline", "r²SCAN+rVV10": -0.86, "HSE06-D3(BJ)": -0.96, "rev-vdW-DF2": -0.82, "RPBE": 0.12, "ωB97M-V on a cluster": -0.94}], "agreement": {"margin": 0.03, "all methods but CCSD(T) on a cluster and RPBE and ωB97M-V on a cluster": {"on_each_member's_sign": {"agree": 4, "disagree": 0}, "on_each_pair's_order": {"agree": 5, "disagree": 0, "too_close_to_tell": 1}}, "all methods": {"on_each_member's_sign": {"agree": 3, "disagree": 1}, "on_each_pair's_order": {"agree": 2, "disagree": 4}}, "HSE06-D3(BJ) against r²SCAN+rVV10": {"on_each_member's_sign": {"agree": 4, "disagree": 0}, "on_each_pair's_order": {"agree": 5, "disagree": 0, "too_close_to_tell": 1}, "mean_difference": -0.0075, "mean_absolute_difference_as_percent_of_the_mean_size": 5.6, "mean_absolute_difference_in_changes_between_members_as_percent_of_their_mean_size": 47.6}, "rev-vdW-DF2 against r²SCAN+rVV10": {"on_each_member's_sign": {"agree": 4, "disagree": 0}, "on_each_pair's_order": {"agree": 5, "disagree": 0, "too_close_to_tell": 1}, "mean_difference": 0.035, "mean_absolute_difference_as_percent_of_the_mean_size": 4.6, "mean_absolute_difference_in_changes_between_members_as_percent_of_their_mean_size": 9.7}, "RPBE against r²SCAN+rVV10": {"on_each_member's_sign": {"agree": 3, "disagree": 1}, "on_each_pair's_order": {"agree": 2, "disagree": 3, "too_close_to_tell": 1}, "mean_difference": 0.647, "mean_absolute_difference_as_percent_of_the_mean_size": 85.5, "mean_absolute_difference_in_changes_between_members_as_percent_of_their_mean_size": 171.8}, "ωB97M-V on a cluster against r²SCAN+rVV10": {"on_each_member's_sign": {"agree": 4, "disagree": 0}, "on_each_pair's_order": {"agree": 5, "disagree": 0, "too_close_to_tell": 1}, "mean_difference": 0.0125, "mean_absolute_difference_as_percent_of_the_mean_size": 6.9, "mean_absolute_difference_in_changes_between_members_as_percent_of_their_mean_size": 53.4}, "CCSD(T) on a cluster against r²SCAN+rVV10": {"on_each_member's_sign": {"agree": 3, "disagree": 0}, "on_each_pair's_order": {"agree": 3, "disagree": 0}, "mean_difference": 0.05, "mean_absolute_difference_as_percent_of_the_mean_size": 6.9, "mean_absolute_difference_in_changes_between_members_as_percent_of_their_mean_size": 35.7}}}, {"quantity": "the reaction energy, in eV", "methods_and_checks": ["Plane-wave PAW DFT on slabs in VASP 6.6.1, with no zero-point terms. A learned potential proposed the structures, r²SCAN+rVV10 converged them, and any other method is a single point on those. This sort of step hasn't been checked against measurements. Where 17 of our saddles' energies from the gas were set against experiments, mostly for small molecules on silicon and metals, r²SCAN+rVV10 was off by 0.38 eV on average (70% of their mean size), and too low in 16. On the same structures the error was 0.30 eV (55%) in rev-vdW-DF2, 0.28 eV (51%) in RPBE. These checks, and any counts of repeated searches, are from calculations in our DFT code, another code. On our DFT code's structures for 81 cases, VASP's barriers and energies differed from that code's by a mean 0.016 eV in r²SCAN+rVV10 (1.4% of their mean size), by 0.009 eV or less in HSE06-D3(BJ) and RPBE (under 1%), and by 0.031 eV in rev-vdW-DF2 (3%). In the 38 quickest of 64 cases that were repeated whole, r²SCAN+rVV10's values differed by a median 0.013 eV (1%). But three of those searches ended with another path or site, and had values up to fourfold, or 1.5 eV, apart. RPBE has no dispersion term, so can put a state that dispersion binds, as it does a large adsorbed molecule, far too high. The methods' agreement is therefore also counted without it. A value “on a cluster” is a hybrid's on the slab, corrected to the named method on a cluster that is cut from it, and so isn't independent of that hybrid's."], "members": [{"member": "H₂O", "r²SCAN+rVV10": -0.79, "HSE06-D3(BJ)": -0.71, "rev-vdW-DF2": -0.74, "RPBE": -0.81}, {"member": "H₂O₂", "r²SCAN+rVV10": -0.88, "HSE06-D3(BJ)": -0.74, "rev-vdW-DF2": -0.83, "RPBE": -0.71}, {"member": "N₂H₄", "r²SCAN+rVV10": -0.15, "HSE06-D3(BJ)": -0.12, "rev-vdW-DF2": -0.15, "RPBE": 0.08}, {"member": "aniline", "r²SCAN+rVV10": -0.34, "HSE06-D3(BJ)": -0.43, "rev-vdW-DF2": -0.33, "RPBE": 0.18}], "agreement": {"margin": 0.03, "all methods but RPBE": {"on_each_member's_sign": {"agree": 4, "disagree": 0}, "on_each_pair's_order": {"agree": 5, "disagree": 0, "too_close_to_tell": 1}}, "all methods": {"on_each_member's_sign": {"agree": 2, "disagree": 2}, "on_each_pair's_order": {"agree": 4, "disagree": 2}}, "HSE06-D3(BJ) against r²SCAN+rVV10": {"on_each_member's_sign": {"agree": 4, "disagree": 0}, "on_each_pair's_order": {"agree": 5, "disagree": 0, "too_close_to_tell": 1}, "mean_difference": 0.04, "mean_absolute_difference_as_percent_of_the_mean_size": 15.7, "mean_absolute_difference_in_changes_between_members_as_percent_of_their_mean_size": 28.0}, "rev-vdW-DF2 against r²SCAN+rVV10": {"on_each_member's_sign": {"agree": 4, "disagree": 0}, "on_each_pair's_order": {"agree": 6, "disagree": 0}, "mean_difference": 0.0275, "mean_absolute_difference_as_percent_of_the_mean_size": 5.1, "mean_absolute_difference_in_changes_between_members_as_percent_of_their_mean_size": 7.2}, "RPBE against r²SCAN+rVV10": {"on_each_member's_sign": {"agree": 2, "disagree": 2}, "on_each_pair's_order": {"agree": 4, "disagree": 2}, "mean_difference": 0.225, "mean_absolute_difference_as_percent_of_the_mean_size": 43.5, "mean_absolute_difference_in_changes_between_members_as_percent_of_their_mean_size": 63.6}}}]}